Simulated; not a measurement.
{"formula": "KBr", "space_group": "Fm-3m", "property": "the optical frequencies, with the atoms that move in each", "method": {"name": "lattice dynamics at Γ, starting from the crystal as relaxed in rVV10", "program": "VASP 6.6.1", "run_in": "rVV10", "as_run": ["VASP calculated the vibrations at Γ from displacements in rVV10, for the relaxed crystal."], "in_general": "The harmonic frequencies at the zone centre of the primitive cell are calculated in the ground state's own method and magnetic order, for a metal or an insulator. They leave out the longitudinal shift, anharmonicity and the rest of the zone, so they can't show that a crystal is stable. Against 15 or more crystals' measurements, r²SCAN's and HSE06's highest frequency was typically 2 or 3% off, more if soft. Our DFT code gives the force constants, or VASP the forces on displaced atoms, from which our own scripts take them. The scripts impose the crystal's symmetry and the acoustic sum rule, and find the modes."}, "notes": ["VASP calculated the vibrations at Γ from displacements in rVV10, for the relaxed crystal."], "structure": {"cell": {"a": 6.554}, "sites": [["K", "4a", 0, 0, 0], ["Br", "4b", 0.5, 0.5, 0.5]], "relaxed_in": "rVV10", "starting_structure": "a measured one from the Crystallography Open Database"}, "values": {"lowest_optical_vibration_at_Γ_in_cm⁻¹": 124, "highest_vibration_at_Γ_without_the_longitudinal_shift_in_cm⁻¹": 124}, "notes_on_the_results": {"notes": ["Optical vibrations at Γ in cm⁻¹: 124 (×3). Its kinetic energy is 67% K and 33% Br. In a polar crystal these are the transverse frequencies.", "Each element's frequency in cm⁻¹, if one of its atoms moved in every primitive cell, all in step, with the other atoms held, as a root mean square over sites and directions: K 101 and Br 71. The root mean square of all the frequencies at Γ, with the three acoustic ones as zero, is 87 cm⁻¹."]}, "run_times": {"this_calculation": ["VASP, rVV10 forces in one displaced cell for Γ phonons, 2 runs (2 atoms, 5×5×5 k-mesh): 22 to 35 s each on 16 vCPUs (Intel Xeon)."]}}